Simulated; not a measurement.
{"formula": "TaPtGa", "space_group": "F-43m", "property": "point defect", "of": {"defect": "B on Ga's site"}, "method": {"name": "HSE06 supercell at one k-point, with the atoms held where r²SCAN left them after a search in PBEsol, and corrected for its size", "program": "VASP 6.6.1, with our DFT code for the band gap and the permittivities, and pydefect 0.10.1 for the correction"}, "notes": ["An electron that might trap itself beside it wasn't sought. Only the nearest neighbours are listed, so longer bonds may be left out.", "The remaining notes are on the crystal's structure and ground state.", "In an intermetallic compound, boride, carbide or silicide of a transition metal, the gap in r²SCAN can be too wide as well as too narrow.", "With spin–orbit coupling a gap in r²SCAN is usually too narrow, so it needn't be nearer the real one than the gap without."], "structure": {"cell": {"a": 6.018}, "sites": [["Ta", "4a", 0, 0, 0], ["Pt", "4c", 0.25, 0.25, 0.25], ["Ga", "4b", 0.5, 0.5, 0.5]], "relaxed_in": "r²SCAN", "starting_structure": "a calculated one from the Open Quantum Materials Database"}, "values": {"host_band_gap_eV": 1.63, "stable_charges": [0], "transition_levels": []}, "ground_state": {"method": "r²SCAN", "program": "our DFT code", "energy_above_hull_meV_per_atom": 0, "magnetic_order": "none"}, "notes_on_the_results": {"notes": ["Charges from +2 to −2 were calculated, in a supercell of 48 atoms whose images lie 10.4 Å apart. There, at one mean-value k-point, away from Γ, VASP relaxed 14 defect structures with PBEsol, and then, with r²SCAN, the best at each charge that the defect held. A relaxation stops, often at its first step in the second functional, once it is predicted to gain under 4 meV more in the first or 8 meV in the second, and that gain is counted. One that runs out of steps may have up to 50 meV left. The size correction (after Kumagai and Oba) uses a static permittivity of 24.", "VASP then ran HSE06 on one of the defect's structures and on the perfect cell, with the atoms held. Those are the states that were stable in r²SCAN or might become so, and the hybrid hasn't tested any other charge. The valence-band top is the perfect cell's highest level, moved by r²SCAN's step from its k-point to the true top, and the gap of 1.6 eV is HSE06's by our DFT code. These values leave out spin–orbit coupling, which narrows the ground state's gap by 0.16 eV.", "The defect is neutral at every Fermi level, with no level found in the gap. No positive state was found to be stable in the gap. No negative state was found to be stable in the gap.", "Counting from the valence-band top, the study from r²SCAN's energies, in the same gap, has no level in the gap.", "At a charge of 0, it has 4 Pt at 2.51 to 2.54 Å and 6 Ta at 2.97 to 2.99 Å, where Ga had 4 Pt at 2.61 Å and 6 Ta at 3.01 Å."], "on_the_method": {"known_error": "This sort of defect wasn't checked systematically, but donors' levels deeper than 0.1 eV were 0.3 eV from measured ones on average, and anion vacancies' 0.5 eV."}}, "run_times": {"this_property": ["Our DFT code, r²SCAN single point (3 atoms, 6×6×6 k-mesh): 5 s on 4 vCPUs (Intel Xeon).", "Our DFT code, HSE06 single point with band energies (3 atoms, 7×7×7 k-mesh, bands at 3 k-points): 15 s on 16 vCPUs (AMD EPYC).", "Our DFT code, r²SCAN single point with band energies (3 atoms, 7×7×7 k-mesh, bands at 4 k-points): 6 s on 4 vCPUs (Intel Xeon).", "Our DFT code, r²SCAN DFPT Γ-point phonons, permittivity and Born charges with their ground state (3 atoms, 432 k-points, 1,024-point k-mesh for the density and further k-points of its own for the field's response): 24 s on 4 vCPUs (AMD EPYC).", "pydefect, finite-size charge corrections, 11 runs: 2 to 3 s each on 4 vCPUs, summing to 24 s.", "Its runs, timed or not, include those on the perfect crystal, and the semilocal search for the defect's structures."]}}